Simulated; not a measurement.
{"formula": "Na6MgS4", "space_group": "P6_3mc", "property": "point defect", "of": {"defect": "S vacancy", "site": ["S", "2b", "1/3", "2/3", 0.0632]}, "method": {"name": "HSE06 supercell at one k-point, with the atoms held where r²SCAN left them after a search in PBEsol, and corrected for its size", "program": "VASP 6.6.1, with our DFT code for the band gap and the permittivities, and pydefect 0.10.1 for the correction", "known_error": "Seven anion vacancies' levels were 0.5 eV from measured ones on average."}, "notes": ["Charges from +2 to 0 were calculated, in a supercell of 66 atoms whose images lie 11.4 Å apart. There, at one mean-value k-point, away from Γ, VASP relaxed seven defect structures with PBEsol, and then, with r²SCAN, the best at each charge that the defect held. A relaxation stops, often at its first step in the second functional, once it is predicted to gain under 4 meV more in the first or 8 meV in the second, and that gain is counted. One that runs out of steps may have up to 50 meV left. The size correction (after Kumagai and Oba) uses a static permittivity of 7.9. Of two sites it is on the one that is lowest at a charge of +2, by 0.15 eV in PBEsol. Its other charges were started only there, and on another site its levels may differ.", "The remaining notes are on the crystal's structure and ground state.", "The gap in r²SCAN is typically 20 to 30% too narrow, by our tests."], "caution": "Some of these results are doubtful; see the notes after them.", "values": {"host_band_gap_eV": 3.56, "stable_charges": [2, 1, 0], "further_charges_may_be_stable": true, "transition_levels": [{"charges": "+2/+1", "above_valence_band_eV": 1.92, "below_conduction_band_eV": 1.64}, {"charges": "+1/0", "above_valence_band_eV": 2.54, "below_conduction_band_eV": 1.02}]}, "structure": {"cell": {"a": 9.001, "c": 6.933}, "sites": [["Na", "6c", 0.146, 0.854, 0], ["Na", "6c", 0.467, 0.533, 0.3301], ["Mg", "2b", "1/3", "2/3", 0.713], ["S", "2b", "1/3", "2/3", 0.0632], ["S", "6c", 0.1856, 0.8144, 0.6041]], "relaxed_in": "r²SCAN", "starting_structure": "a guess, made by putting other elements into another crystal's structure, and relaxing or resizing it with learned potentials"}, "ground_state": {"method": "r²SCAN", "program": "our DFT code", "energy_above_hull_meV_per_atom": 0, "magnetic_order": "none"}, "notes_on_the_results": {"notes": ["VASP then ran HSE06 on three of the defect's structures and on the perfect cell, with the atoms held. Those are the states that were stable in r²SCAN or might become so, and the hybrid hasn't tested any other charge. The valence-band top is the perfect cell's highest level, moved by r²SCAN's step from its k-point to the true top, and the gap of 3.6 eV is HSE06's by our DFT code.", "As the Fermi level rises through the gap, the defect's charge goes from +2 to +1, then 0. (+2/+1) lies 1.92 eV above the valence-band top and 1.64 eV below the conduction-band bottom. (+1/0) lies 2.54 eV above the valence-band top and 1.02 eV below the conduction-band bottom. No negative state was found to be stable in the gap.", "Counting from the valence-band top, the study from r²SCAN's energies, in the same gap, has (+2/+1) at 1.89 eV; (+1/0) at 2.62 eV.", "At a charge of +2, its nearest Mg (at first 2.43 Å away) moves about 0.45 Å outwards, and its 6 nearest Na (at first 2.79 to 2.95 Å away) move about 0.45 Å outwards. At a charge of +1, with one unpaired electron and 51% of the atoms' spin on one Mg and three S, its nearest Mg (at first 2.43 Å away) moves by under 0.05 Å on average, and its 6 nearest Na (at first 2.79 to 2.95 Å away) move about 0.25 Å outwards. At a charge of 0, its nearest Mg (at first 2.43 Å away) moves about 0.4 Å inwards, and its 6 nearest Na (at first 2.79 to 2.95 Å away) move by up to 0.2 Å outwards and 0.1 Å inwards.", "No run was made at a negative charge, since the search stops where PBEsol shows no level of the defect's own for more electrons, so such a state isn't ruled out.", "HSE06 often makes so wide a gap too narrow, by a few tenths of an eV or, in the widest, by over 2 eV, so levels may lie further from one edge or both than is given, and one just inside the true gap may be missed."]}, "run_times": {"this_property": ["Our DFT code, r²SCAN single point (22 atoms, 36 k-points): 21 s on 4 vCPUs (Intel Xeon).", "Our DFT code, HSE06 single point (22 atoms, 12 k-points): 41 s on 16 vCPUs (Intel Xeon).", "Our DFT code, r²SCAN single point with band energies (22 atoms, 80 k-points, bands at 4 k-points): 26 s on 4 vCPUs (Intel Xeon).", "Our DFT code, r²SCAN DFPT Γ-point phonons, permittivity and Born charges with their ground state (22 atoms, 36 k-points, further k-points of its own for the field's response): 86 s on 16 vCPUs (Intel Xeon).", "pydefect, finite-size charge corrections, 9 runs: 2 to 3 s each on 4 vCPUs (AMD EPYC), summing to 24 s.", "Its runs, timed or not, include those on the perfect crystal, and the semilocal search for the defect's structures."]}}